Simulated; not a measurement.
{"material": "amorphous In₅₇Zn₄₃ oxide", "family": "amorphous oxide semiconductors", "design": {"base": "Zn", "second": "In", "second_percent": 57, "third": null, "third_percent": 0, "fourth": null, "fourth_percent": 0}, "nominal_atomic_percent": {"In": 24.95, "O": 56.24, "Zn": 18.82}, "method": "One cell of this glass, which learned potentials quenched from the melt and DFT then relaxed. One cell's values scatter about the glass's. Springs kept the hot anions from pairing. So fast a quench leaves more disorder than a real glass has, and the composition may really crystallise or unmix. VASP then calculated the cells in r²SCAN+rVV10 at one k-point, without spin. A learned potential proposes how the ions follow a strain or a field, and directions in which it slides are pinned. That can leave one cell's modulus a fifth too high. The moduli are Voigt's averages, an upper bound. Neighbours are counted within 1.32 times the cation's usual distance to its three nearest anions, and their means are over the cations. The mean bond length averages each kind of bond's median. The formation energy is from the elements' crystals and molecules, with no correction. The electrons' responses are plain r²SCAN's. The spectrum is of independent electrons on a finer mesh, with the empty bands raised by HSE06's shift. Tauc's line is fitted where α is 30,000 to 200,000 per cm, and no gap is given where it ends well below the cells' lowest transitions. The index is at 633 nm, from ε∞ in a finite field, with that spectrum's dispersion.", "check_against_measurements": {"summary": "Against measurements on dense films and bulk glasses of oxides and oxynitrides, this method's mean error, and its root-mean-square error in a change, were: density 1% low and 5% (45 cases); Young's modulus 18% low and 21% (29 cases); index 1% high and 3% (34 cases); dielectric constant κ 3% low and 37% (76 cases); Tauc gap 13% low and 23% (31 cases, and 1 with no value). Over amorphous materials of all sorts, they were 1% high and 2% for 50 bond lengths, and 1% high and 13% for 53 coordination numbers. No formation energy or thermal conductivity was compared.", "properties": {"density": {"bar": "met", "least_change_taken_as_resolved": "12%"}, "Young's modulus": {"bar": "missed, with an error in a change of 21% (23% among films), against a bar of 11% and 64% for predicting no change", "least_change_taken_as_resolved": "26%"}, "refractive index": {"bar": "missed, with an error in a change of 4.1% among films, against a bar of 3.5% and 19% for predicting no change", "least_change_taken_as_resolved": "7%"}, "dielectric constant κ": {"bar": "missed, with an error in a change of 37% (45% among films), against a bar of 15% and 90% for predicting no change", "least_change_taken_as_resolved": "57%"}, "mean bond length": {"bar": "missed, with an error in a change of 2.7% among films, against a bar of 2% and 22% for predicting no change", "least_change_taken_as_resolved": "4%"}, "mean coordination number": {"bar": "missed, with an error in a change of 13% (15% among films), against a bar of 10% and 69% for predicting no change", "least_change_taken_as_resolved": "17%"}}}, "atoms_in_the_cell": {"In": 26, "O": 58, "Zn": 19}, "density_g_per_cm3": 6.486, "youngs_modulus_gpa": 101.741, "mean_coordination": 5.067, "mean_bond_length_angstrom": 2.111, "formation_energy_ev_per_atom": -1.679, "bulk_modulus_gpa": 106.196, "shear_modulus_gpa": 37.954, "failures": [], "structure_from_the_learned_potential": {"cubic_cell_side_angstrom": 10.993, "positions_angstrom": {"In": [[3.146, 5.504, 7.499], [7.008, 10.828, 8.567], [5.914, 2.561, 2.807], [8.775, 3.773, 1.972], [6.36, 1.066, 5.372], [5.855, 6.41, 2.37], [0.488, 9.099, 3.99], [9.083, 0.911, 3.634], [10.762, 5.248, 9.667], [8.817, 8.726, 1.523], [6.143, 7.8, 6.388], [10.58, 8.648, 9.664], [2.294, 0.189, 10.255], [6.357, 9.497, 3.488], [8.628, 5.587, 7.254], [9.165, 6.751, 4.214], [8.208, 2.994, 9.723], [9.247, 9.991, 6.323], [0.719, 6.235, 2.198], [4.832, 2.9, 10.352], [2.632, 6.037, 10.767], [3.427, 0.479, 2.49], [10.838, 0.881, 1.058], [6.126, 4.789, 5.146], [2.427, 3.328, 1.678], [5.35, 9.072, 0.473]], "O": [[1.645, 4.562, 3.139], [7.27, 3.947, 6.794], [6.699, 1.416, 9.972], [10.34, 2.37, 2.607], [4.404, 2.163, 1.474], [0.844, 1.254, 8.994], [3.592, 10.201, 0.668], [7.541, 6.42, 5.523], [5.029, 8.836, 5.044], [7.603, 7.675, 2.987], [3.72, 6.821, 9.185], [2.442, 1.379, 6.617], [6.475, 4.168, 9.96], [2.438, 1.903, 3.728], [4.102, 3.811, 8.35], [1.818, 1.444, 1.002], [5.163, 5.978, 6.817], [2.061, 7.196, 6.902], [5.205, 2.883, 4.832], [7.048, 9.976, 1.372], [1.162, 7.326, 9.834], [10.272, 5.553, 5.845], [9.91, 5.173, 3.037], [7.242, 6.489, 8.696], [7.694, 1.921, 1.957], [7.802, 10.479, 4.711], [5.364, 0.45, 3.524], [6.875, 4.522, 2.836], [9.03, 7.563, 10.829], [2.745, 10.043, 8.461], [2.455, 4.373, 5.825], [10.436, 7.852, 2.621], [5.965, 9.081, 9.491], [9.502, 3.883, 8.336], [0.884, 4.932, 0.446], [4.658, 5.775, 3.938], [3.626, 1.507, 9.399], [2.234, 9.829, 3.086], [9.731, 10.525, 2.192], [3.689, 4.391, 0.4], [10.816, 9.748, 7.789], [10.779, 2.762, 5.605], [2.449, 7.211, 1.45], [0.666, 9.983, 0.087], [4.895, 8.361, 2.409], [7.973, 2.253, 4.766], [1.796, 7.324, 4.084], [5.652, 0.451, 7.129], [6.071, 6.89, 0.354], [1.344, 4.449, 8.409], [7.58, 9.04, 7.294], [10.013, 6.816, 8.339], [9.403, 1.528, 10.7], [8.698, 0.869, 7.457], [8.78, 10.056, 9.727], [8.989, 4.568, 0.038], [10.104, 8.269, 5.393], [10.739, 10.93, 4.89]], "Zn": [[2.761, 5.661, 4.406], [1.252, 10.986, 7.482], [0.02, 3.763, 3.952], [5.897, 4.475, 8.079], [1.063, 1.349, 5.025], [2.008, 9.015, 1.206], [2.252, 2.679, 8.44], [3.497, 8.281, 3.843], [7.934, 8.291, 9.199], [7.641, 5.907, 10.652], [9.984, 0.596, 8.984], [5.528, 7.052, 9.361], [0.548, 4.227, 6.631], [7.732, 0.586, 0.481], [3.32, 2.727, 5.294], [3.905, 0.449, 7.711], [2.411, 8.19, 8.488], [8.923, 2.622, 6.488], [0.194, 7.159, 6.683]]}}, "structure_relaxed_by_dft": {"cubic_cell_side_angstrom": 10.969, "positions_angstrom": {"In": [[3.137, 5.49, 7.49], [6.997, 10.784, 8.561], [5.913, 2.547, 2.8], [8.77, 3.765, 1.963], [6.371, 1.09, 5.376], [5.807, 6.392, 2.36], [0.48, 9.087, 3.973], [9.08, 0.919, 3.622], [10.719, 5.284, 9.659], [8.791, 8.706, 1.499], [6.112, 7.784, 6.398], [10.568, 8.645, 9.649], [2.303, 0.178, 10.227], [6.344, 9.478, 3.492], [8.597, 5.572, 7.223], [9.126, 6.743, 4.191], [8.194, 2.981, 9.69], [9.228, 9.968, 6.302], [0.716, 6.224, 2.195], [4.827, 2.88, 10.35], [2.612, 5.982, 10.726], [3.443, 0.47, 2.48], [10.824, 0.886, 1.044], [6.11, 4.783, 5.122], [2.406, 3.309, 1.704], [5.342, 9.051, 0.474]], "O": [[1.633, 4.564, 3.15], [7.239, 3.929, 6.778], [6.689, 1.405, 9.948], [10.345, 2.373, 2.604], [4.414, 2.139, 1.461], [0.854, 1.251, 8.97], [3.592, 10.174, 0.662], [7.511, 6.417, 5.509], [5.011, 8.824, 5.051], [7.574, 7.659, 2.971], [3.696, 6.811, 9.164], [2.442, 1.357, 6.571], [6.465, 4.152, 9.968], [2.447, 1.921, 3.684], [4.09, 3.814, 8.363], [1.825, 1.436, 0.985], [5.137, 5.96, 6.793], [2.05, 7.175, 6.876], [5.197, 2.88, 4.826], [7.028, 9.954, 1.375], [1.13, 7.266, 9.795], [10.242, 5.521, 5.818], [9.878, 5.171, 3.026], [7.201, 6.44, 8.67], [7.693, 1.924, 1.945], [7.796, 10.465, 4.703], [5.364, 0.452, 3.529], [6.858, 4.522, 2.827], [9.025, 7.519, 10.798], [2.743, 10.018, 8.426], [2.434, 4.36, 5.832], [10.411, 7.848, 2.594], [5.953, 9.052, 9.463], [9.486, 3.881, 8.303], [0.863, 4.903, 0.458], [4.628, 5.768, 3.936], [3.634, 1.495, 9.377], [2.228, 9.825, 3.088], [9.702, 10.51, 2.17], [3.69, 4.375, 0.435], [10.787, 9.742, 7.774], [10.763, 2.742, 5.606], [2.447, 7.175, 1.422], [0.678, 9.95, 0.083], [4.874, 8.351, 2.412], [7.971, 2.277, 4.736], [1.776, 7.325, 4.073], [5.658, 0.436, 7.115], [6.051, 6.879, 0.352], [1.339, 4.461, 8.429], [7.575, 9.006, 7.279], [9.951, 6.838, 8.298], [9.393, 1.531, 10.662], [8.67, 0.862, 7.439], [8.763, 10.018, 9.726], [8.983, 4.554, 0.028], [10.072, 8.247, 5.374], [10.719, 10.906, 4.876]], "Zn": [[2.736, 5.659, 4.419], [1.251, 10.964, 7.437], [0.004, 3.784, 3.976], [5.886, 4.487, 8.081], [1.07, 1.352, 4.977], [2.019, 8.986, 1.221], [2.247, 2.688, 8.455], [3.492, 8.264, 3.863], [7.947, 8.228, 9.147], [7.613, 5.878, 10.642], [9.976, 0.588, 8.957], [5.504, 7.04, 9.359], [0.534, 4.208, 6.652], [7.73, 0.575, 0.482], [3.313, 2.731, 5.275], [3.906, 0.459, 7.676], [2.398, 8.175, 8.465], [8.911, 2.627, 6.483], [0.185, 7.144, 6.655]]}}, "run_times": ["melt and quench on the learned potential PET-MAD-S 1.6 (with VASP's single points, to correct its pressure), 4 runs (96 to 103 atoms): 2,804 to 3,778 s each on 16 vCPUs (AMD EPYC).", "r²SCAN+rVV10 relaxation in VASP, 6 runs (96 to 103 atoms): 715 to 3,349 s each on 16 vCPUs (AMD EPYC, Intel Xeon).", "r²SCAN response to a field in VASP, 4 runs (96 to 103 atoms): 2,691 to 4,236 s each on 16 vCPUs (AMD EPYC).", "r²SCAN+rVV10 force constants in VASP, 4 runs (96 to 103 atoms): 1,379 to 2,543 s each on 16 vCPUs (AMD EPYC).", "r²SCAN+rVV10 elastic constants in VASP, 6 runs (96 to 103 atoms): 2,207 to 3,541 s each on 16 vCPUs (AMD EPYC, Intel Xeon).", "HSE06 levels in VASP, 4 runs (96 to 103 atoms): 249 to 496 s each on 16 vCPUs (AMD EPYC).", "r²SCAN optical spectrum in VASP, 4 runs (96 to 103 atoms): 1,490 to 2,583 s each on 16 vCPUs (AMD EPYC).", "melt and quench on the learned potential PET-MAD-S 1.6, 2 runs (98 atoms): 2,849 to 3,871 s each on 16 vCPUs (AMD EPYC)."]}